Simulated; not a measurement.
{"film": "amorphous In–Zn oxide (In:Zn = 5:1)", "atoms_in_a_cell": {"In": 60, "Zn": 12, "O": 102}, "method": "Plane-wave PAW calculations in our DFT code, on periodic amorphous cells of about 72 metal atoms, which a learned potential quenched and r²SCAN relaxed. The other methods are single points there, and the nuclei are at rest. DD-PBE0 has 1/ε∞ of exact exchange, and HISS is a double range-separated hybrid. DD-RSH-CAM has Thomas and Fermi's range here, counting the d shells, which isn't fitted to ε(q) as the published method's is. In the gaps that share is 0.244 and that range 1.27 Å⁻¹, while for ε∞ DD-PBE0's share is 1.11 over r²SCAN's ε∞ of the cell. The structures are from the one k-point (¼, ¼, ¼), and the levels and masses from a 2×2×2 mesh that includes Γ. Permittivities are by perturbation theory, with the field on a shifted 2×2×2 mesh. The middle of the smooth cutoff is at 540 eV, or 510 in the hybrids and 570 in TASK, and the ageing's trials were at 330.", "film's_making": "The film is modelled by 7 cubic, periodic and stoichiometric cells of 174 atoms, with no surface and no hydrogen of their own. A learned potential cooled each from a melt, at 30 K/ps from 1,900 to 700 K, at no pressure. Most compositions were cooled more slowly, but those like this one then tend to crystallise. 1 more of this film's cells was dropped for beginning to crystallise. r²SCAN relaxed the cells to zero pressure, though a cube keeps a shear stress of about 1 GPa, and aged them: it put a vacancy (neutral, and +2) or a proton at each O, or a hydride beside each metal atom, relaxed, undid that and relaxed again, and kept any form that was over 0.04 eV lower with no O–O or metal–metal bond. A wider search can still find lower ones. A sputtered or ALD film isn't made so, and its structure may differ.", "definitions": "The gap is from the highest filled level to the lowest empty one. The former is a localised tail state, so it isn't a Tauc gap. An edge's zero is the electrostatic potential within 0.5 Å of the O nuclei, less the free atom's, as a mean. It depends on the PAW datasets, so only changes between films in one method mean anything. Those aren't band offsets, since the zero moves with O's neighbours, as a core level does. The mass is the mean of three at the conduction band's minimum, with no carriers. The ions' part is harmonic and at fixed strain, and one soft mode can raise it greatly, so a film's is its cells' median. A metal atom is bonded to each O within 2.65 Å for In, 2.4 for Ga and 2.5 for Zn. The number of atoms that a state is spread over is the inverse of the sum of their shares' squares. Bragg strength is the mean of the three largest |⟨exp(ik·r)⟩|², and crystal-like atoms are counted by Steinhardt's q₆, each for the more ordered of the cations and the anions. A cell that passed 0.35 or 25% was dropped.", "known_errors": "In one cell of InGaZnO₄, Γ alone gave gaps within 0.05 eV (1.1%) of this mesh's in r²SCAN, TASK, HSE06, PBE0, DD-RSH-CAM and G₀W₀, and finer meshes raised r²SCAN's ε∞ by 0.4%. G₀W₀'s gap there, at Γ, was 21% wider from HSE06 than from r²SCAN. Before any ageing, eight cells of InGaZnO₄ that were three times as large had mean gaps at Γ 11 ± 4% narrower in r²SCAN and 7 ± 2% in HSE06 than eight of this size (with standard errors). So the gap isn't converged in size, probably since a larger cell holds a deeper tail state. In r²SCAN those cells were 1.3 ± 0.8% denser, and their mean bonds 0.1 to 0.2% longer. For ten cells drawn at random across the films, r²SCAN in VASP (at 600 eV, with its own PAW datasets) gave gaps at Γ 1.2 to 2.7% narrower than our DFT code's, and pressures of 0.8 to 1.1 GPa, which our DFT code's stiffnesses turn into 0.8 to 1.2% more volume. With harder datasets, at 750 eV and Γ alone, one of them had −0.6 GPa.", "lab_check": "Against measured films, r²SCAN's densities of InGaZnO₄, In₂O₃ and Ga₂O₃ were 2.3% off and the peaks of six bond lengths 0.9% (root mean squares), within our bars of 5 and 2%. Ten measured gaps, of eight compositions from In:Ga:Zn 1:0:1 to Ga₂O₃, were compared with the nearest of ours. On average HSE06's were 21% too narrow, which misses our bar of 15%, r²SCAN's 56%, TASK's 25% and those of G₀W₀ on r²SCAN 6%, while HISS's were 8% too wide, DD-PBE0's 9% and DD-RSH-CAM's 34%. A measured gap is an extrapolated onset, which leaves out the tail states that set these. HSE06's changes with composition were off by 18% of the measured changes (0.14 eV), within our bar of 50%. With no bar set, for InGaZnO₄ and Ga₂O₃ the root of DD-PBE0's ε∞ was 3 to 5% under the refractive index at 620 to 980 nm, and that ε∞ with the ions' part was 1 and 10% over the static permittivity. The masses and edges weren't checked.", "cell": 7, "structure_in_r²SCAN": {"cube's_side_Å": 13.2563, "positions_Å": ["In 9.268 2.345 2.025", "In 6.118 10.400 9.079", "In 7.350 5.609 9.920", "In 9.236 13.129 12.622", "In 6.769 7.288 2.897", "In 9.661 5.820 3.122", "In 8.972 5.208 7.132", "In 9.131 8.261 7.854", "In 3.337 3.366 3.560", "In 11.865 6.145 0.158", "In 8.241 12.963 9.282", "In 3.264 2.757 11.596", "In 1.155 2.110 9.114", "In 5.901 12.828 6.743", "In 3.784 12.793 4.082", "In 5.681 7.451 7.505", "In 11.877 0.642 0.963", "In 3.643 8.478 2.573", "In 3.997 5.284 1.023", "In 4.188 1.200 1.155", "In 0.855 11.260 4.698", "In 1.443 4.641 6.036", "In 12.408 9.741 6.936", "In 2.860 10.310 7.859", "In 8.493 1.775 6.769", "In 1.545 8.314 0.172", "In 6.340 11.168 1.531", "In 9.035 2.768 10.458", "In 0.904 3.507 0.685", "In 6.124 4.408 6.338", "In 4.178 6.434 4.809", "In 3.823 4.903 8.716", "In 0.747 7.095 8.437", "In 6.005 2.353 9.346", "In 6.997 0.005 3.761", "In 12.328 3.688 3.357", "In 10.074 11.764 2.770", "In 11.797 6.464 6.043", "In 0.624 10.237 10.495", "In 3.602 2.131 6.718", "In 1.518 0.210 12.445", "In 10.707 10.834 9.771", "In 9.716 8.774 4.688", "In 11.630 10.137 13.224", "In 4.008 10.374 12.429", "In 0.901 0.767 3.076", "In 3.667 12.711 9.707", "In 11.318 0.729 8.035", "In 3.391 8.209 10.175", "In 1.771 11.280 1.382", "In 11.091 5.443 9.685", "In 0.819 1.223 6.163", "In 6.067 9.725 4.797", "In 8.075 5.550 13.226", "In 1.146 5.415 11.251", "In 6.601 3.728 2.992", "In 8.956 11.440 6.396", "In 11.402 0.383 4.750", "In 9.624 8.033 11.321", "In 12.336 8.610 2.815", "Zn 11.665 3.341 6.506", "Zn 9.334 8.203 1.187", "Zn 4.648 5.790 11.489", "Zn 1.393 5.979 2.592", "Zn 12.421 2.905 11.431", "Zn 0.499 12.256 8.169", "Zn 6.445 3.309 12.933", "Zn 7.713 10.592 12.154", "Zn 12.252 13.060 11.093", "Zn 6.294 0.303 11.858", "Zn 6.294 7.973 12.634", "Zn 1.336 8.025 4.924", "O 10.041 1.583 0.207", "O 10.279 3.803 3.194", "O 10.667 9.815 3.061", "O 7.042 5.856 7.494", "O 5.264 1.802 12.723", "O 13.003 2.421 7.539", "O 10.956 3.466 10.368", "O 8.071 0.995 11.096", "O 12.619 12.955 6.616", "O 9.869 5.954 1.019", "O 11.880 9.677 11.243", "O 4.815 3.256 1.962", "O 11.221 7.073 4.073", "O 4.520 10.819 10.487", "O 2.272 3.808 7.815", "O 2.330 4.282 1.935", "O 0.315 11.828 11.850", "O 4.832 6.537 2.748", "O 4.368 8.910 8.382", "O 12.541 10.749 8.774", "O 10.301 9.680 6.623", "O 1.219 10.732 6.701", "O 3.002 4.848 12.312", "O 12.670 4.588 5.273", "O 7.121 8.700 8.278", "O 4.761 0.899 5.499", "O 4.341 5.903 6.853", "O 1.946 11.577 9.316", "O 11.005 4.901 7.438", "O 12.123 7.789 7.658", "O 12.770 1.246 12.344", "O 4.535 7.821 11.872", "O 8.764 7.853 3.068", "O 10.765 11.971 0.683", "O 7.554 11.290 10.405", "O 7.317 12.403 13.116", "O 5.043 3.233 7.654", "O 4.587 3.607 10.290", "O 8.066 3.649 6.052", "O 5.701 9.377 2.740", "O 7.959 11.770 2.667", "O 7.856 4.147 11.646", "O 9.978 12.181 8.197", "O 10.542 1.743 6.187", "O 13.098 5.694 9.604", "O 13.024 2.254 1.899", "O 5.909 7.713 5.295", "O 12.890 4.386 12.588", "O 12.778 12.411 3.577", "O 5.117 4.163 4.565", "O 3.222 12.304 0.011", "O 9.498 1.513 8.722", "O 13.051 9.377 4.915", "O 7.662 3.659 9.073", "O 12.935 5.156 1.960", "O 3.109 9.672 0.966", "O 2.737 6.978 1.267", "O 0.677 13.050 1.182", "O 2.220 2.765 5.273", "O 2.986 1.261 2.885", "O 9.244 9.499 12.827", "O 1.857 13.161 4.933", "O 2.498 0.940 10.678", "O 1.615 8.880 9.016", "O 9.603 9.150 9.624", "O 10.158 12.035 4.843", "O 2.389 2.002 0.096", "O 7.771 3.686 1.142", "O 7.793 0.072 5.671", "O 7.583 1.893 3.219", "O 2.203 9.344 11.652", "O 5.476 11.686 4.894", "O 5.705 5.190 13.051", "O 7.621 5.437 3.554", "O 7.282 11.566 7.733", "O 6.029 9.982 13.084", "O 10.752 6.364 11.577", "O 7.370 7.372 0.869", "O 12.906 0.476 9.396", "O 4.471 11.751 7.908", "O 0.936 7.800 3.019", "O 10.543 0.692 2.741", "O 2.457 5.327 4.315", "O 1.210 3.303 10.763", "O 10.402 12.500 11.011", "O 0.945 6.676 6.375", "O 3.234 8.351 4.619", "O 5.321 6.190 9.639", "O 0.234 9.844 1.059", "O 9.561 7.033 6.179", "O 5.286 12.921 2.358", "O 5.377 0.523 10.180", "O 0.387 6.954 12.483", "O 9.236 6.294 9.055", "O 2.489 6.321 9.699", "O 11.362 8.184 0.909", "O 7.727 7.033 11.498", "O 12.906 1.896 4.492", "O 6.923 1.012 8.012", "O 2.294 0.902 7.784", "O 8.031 9.896 5.271", "O 2.519 11.171 3.332"], "greatest_shear_stress_from_being_held_cubic_GPa": 1.5}, "network_in_r²SCAN": {"percent_of_atoms_by_their_number_of_bonds": {"In": {"4": 3, "5": 50, "6": 47}, "Zn": {"4": 67, "5": 33}, "O": {"3": 29, "4": 71}}, "bonds'_quartiles_Å": {"In–O": [2.11, 2.154, 2.223], "Zn–O": [1.948, 2.013, 2.068]}, "percent_of_linked_polyhedra_that_share": {"a corner": 71, "an edge": 29, "a face": 0}, "radius_of_a_cell's_widest_void_to_the_nuclei_Å": 2.5, "Bragg_strength": 0.28, "percent_of_crystal-like_atoms": 12, "mean_Bader_charges_e": {"In": 1.92, "Zn": 1.29, "O": -1.28}}, "edge_states_in_HSE06": {"highest_filled": {"atoms_that_it_is_spread_over": 10, "percent_on": {"In": 3, "Zn": 14, "O": 83}}, "lowest_empty": {"atoms_that_it_is_spread_over": 160, "percent_on": {"In": 42, "Zn": 6, "O": 52}}}, "warnings_on_these_values": ["permittivities: soft_polar_mode"], "values": {"gap, in eV": {"r²SCAN": 0.7, "TASK": 1.54, "HSE06": 1.76, "HISS": 2.64, "DD-PBE0": 2.39, "DD-RSH-CAM": 3.23, "G₀W₀ on r²SCAN": 2.04}, "valence edge against a reference at the O atoms, in eV": {"r²SCAN": -10.13, "TASK": -10.62, "HSE06": -10.96, "HISS": -11.97, "DD-PBE0": -11.32, "DD-RSH-CAM": -12.21}, "conduction edge against a reference at the O atoms, in eV": {"r²SCAN": -9.43, "TASK": -9.08, "HSE06": -9.2, "HISS": -9.33, "DD-PBE0": -8.94, "DD-RSH-CAM": -8.98}, "electron's effective mass, in m₀": {"r²SCAN": 0.19, "TASK": 0.241, "HSE06": 0.216}, "optical permittivity ε∞": {"r²SCAN": 4.55, "DD-PBE0": 4.11}, "ions' part of the static permittivity": {"r²SCAN": 11.3}, "density, in g/cm³": {"r²SCAN": 6.63}, "mean In–O bond, in Å": {"r²SCAN": 2.177}, "mean Zn–O bond, in Å": {"r²SCAN": 2.028}, "mean number of bonds of In": {"r²SCAN": 5.43}, "mean number of bonds of Zn": {"r²SCAN": 4.33}, "mean number of bonds of O": {"r²SCAN": 3.71}}, "ageing_in_r²SCAN": {"trials": 382, "of_which_lowered_the_cell": 1, "lower_forms_taken": 1, "each_cell's_fall_in_energy_eV": [0.06], "like_trials_afterwards_at_random_sites": 24, "falls_of_over_0.04_eV_in_those": []}, "note_on_the_runs": "A run of the ageing, or of its test, holds dozens to hundreds of relaxations, of which only the longest gives the steps and atoms below. A figure in a warning there is one run's.", "run_times": ["anneals by molecular dynamics, and relaxations with a learned potential, and not DFT, 3 runs (174 atoms): 136 to 1,115 s each on one shared H100.", "r²SCAN relaxation of the atoms and the volume, in our DFT code, 2 runs (174 atoms): 9 to 10 s each on one H200.", "r²SCAN relaxations that age the cell, in our DFT code, 2 runs (173 to 175 atoms): 198 to 1,217 s each on one H200.", "permittivities by perturbation theory, in r²SCAN and then DD-PBE0, in our DFT code (174 atoms): 189 s on one H200.", "single points in r²SCAN, TASK, HSE06, HISS, DD-PBE0, DD-RSH-CAM, with the search for lower states, in our DFT code (174 atoms): 203 s on one H200.", "G₀W₀ on r²SCAN, in our DFT code (174 atoms): 46 s on one H200.", "effective masses by perturbation theory, in r²SCAN, TASK and HSE06, in our DFT code (174 atoms): 27 s on one H200.", "r²SCAN relaxations that test the cell's ageing, in our DFT code (173 atoms): 83 s on one H200."]}